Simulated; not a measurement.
{"film": "amorphous InGaZnO₄ (cooled at 270 K/ps)", "defect": "an oxygen vacancy", "method": "Plane-wave PAW DFT in VASP 6.6.1, with the potentials In_d, Ga_d_GW, Zn, O and H, at 450 eV, in a periodic amorphous cell of about 72 metal atoms, made self-consistent at the one k-point (¼, ¼, ¼). Each run begins with a rough one in PBEsol, which in a charged cell gives a BRMIX warning, as it starts from neutral atoms. Every run is a single point at a structure that r²SCAN relaxed in our DFT code, in a cell that a learned potential had quenched. A defect's structure is a minimum from a search about one site. It needn't be the lowest there, nor its charge the stable one. The cell has one defect for about 100 O, and a uniform background cancels any charge. Its O are matched to the perfect film's by the least movement, which also names any vacant site, and a distance from the defect is from the nearest of that site and its H. The O K edge is the absorption of X-rays by one O's 1s electron, in the dipole approximation, as the mean of three polarisations. The cell is made self-consistent, without spin, with a whole 1s electron or half of one taken from that O and from the cell, in the meta-GGA r²SCAN or LAK. With that density held, the empty levels are found at four special k-points. A line's energy is its level, plus the cost in total energy of the whole hole in the same functional, plus one constant for each method, which puts crystalline ZnO's highest peak at 537.6 eV, the median of seven published spectra, which span 1.1 eV. Lines are Gaussians, 1 eV wide at half height, and there are no vibrations or excitations of a second electron. Everything is for 528 to 548 eV. The edge is where the cross-section first reaches 0.25 Mb, the mean energy is weighted by it, and a peak is a maximum that stands out by 3% of the highest. An initial-state shift is the depth of r²SCAN's 1s level with no hole, less the mean in the perfect cell. For that, the levels of the half of the atoms that lie furthest from the defect are aligned with the perfect cell's. The O is the hydroxyl's, or at a vacancy the one within 4 Å whose level the vacancy changes most, up or down. It's compared with the O at the same site of the perfect film. A film's spectrum would be the mean over all its O. The initial-state shifts aren't corrected for the charged defect's periodic images or background. In, Ga and Zn count as bonded to O within 2.65, 2.35 and 2.5 Å, and to H within 2.45, 2.2 and 2.25, and H to O within 1.3.", "film's_making": "The film is modelled by 8 cubic, periodic and stoichiometric cells of 168 atoms, with no surface and no hydrogen of their own. A learned potential cooled each from a melt, at 270 K/ps from 1,900 to 700 K, at no pressure. r²SCAN relaxed the cells to zero pressure, though a cube keeps a shear stress of about 1 GPa, and aged them: it put a vacancy (neutral, and +2) or a proton at each O, or a hydride beside each metal atom, relaxed, undid that and relaxed again, and kept any form that was over 0.04 eV lower with no O–O or metal–metal bond. A wider search can still find lower ones. A sputtered or ALD film isn't made so, and its structure may differ.", "known_errors": "At three sites in r²SCAN with a whole hole, a 3×3×3 mesh in place of the four k-points changed the cross-section by 1% on average, and moved the edge and peaks by at most 0.1 eV, though a faint peak can come or go. No larger cell was tried, and no second code has repeated a spectrum.", "lab_check": "Six measured peaks of crystalline β-Ga₂O₃, In₂O₃ and Mg(OH)₂ were compared with our nearest ones. On the scale that we had fixed beforehand, from the highest peaks of ZnO and MgO, r²SCAN's with a whole hole were 1.0 eV off on average, or 30% of the peaks' spacing, which misses our bar of 15%. That matched different peaks of MgO, so after seeing the spectra we set the scale here on ZnO alone. On it the miss is 0.5 eV (15%) with a whole hole in either functional, which is no fresh test. Half a hole does as well on the oxides, but gives no separate first peak in the hydroxide. The heights weren't checked, and we found no measured spectrum of a film like these or of a defect.", "series": "O K edges: oxygen vacancies in amorphous InGaZnO₄ (cooled at 270 K/ps)", "cell": {"name": "cell 3, site 91", "atoms_with_no_defect": "In24 Ga24 Zn24 O96", "side_Å": 13.01, "film's_density_g/cm³": 5.75}, "charge": "+2", "metals_about_the_vacant_site_in_the_perfect_film": "InGaZn2", "atoms_within_4_Å_of_the_defect_or_described_below,_by_their_numbers_in_this_cell,_xyz_in_Å": "the vacant site: 0.00 0.00 0.00; O 140: -0.02 1.21 -1.47; In 15: 1.53 0.10 1.81; Zn 57: 1.79 -0.92 -1.34; O 81: 0.19 -1.52 2.14; Ga 37: -1.49 2.02 -0.79; O 151: 0.44 -2.38 -1.07; O 114: 2.44 -1.24 0.48; Zn 70: -0.40 0.00 -2.99; O 131: -2.84 1.18 0.06; O 150: 2.18 1.87 1.11; Zn 64: 1.14 -2.82 0.88; O 72: 2.60 0.78 -1.66; O 75: -0.96 2.98 0.74; Zn 66: -1.65 -2.51 -1.18; O 110: -1.89 -1.00 -2.46; Ga 25: 1.49 2.24 -1.97; O 89: 0.24 1.06 3.25; O 116: -2.42 -2.45 0.58; O 90: -2.27 0.03 2.74; In 17: -1.38 2.11 2.57; In 0: -3.49 -0.64 0.95; Ga 44: -0.80 -0.90 3.55", "O": "atom 150", "is": "the most changed O within 4 Å", "neighbours_(and_how_many_O_each_metal_has)": "Zn at 1.89 Å (4 O), Zn at 1.95 Å (5 O), In at 2.02 Å (5 O)", "from_the_defect_Å": 3.09, "in_the_perfect_film": "Zn at 1.84 Å (3 O), Zn at 1.94 Å (5 O), In at 2.03 Å (6 O)", "moved_from_there_Å": 0.16, "initial-state_shift_in_r²SCAN_eV": -0.88, "of_which_the_change_from_the_perfect_film_eV": 0.37, "absorption_in_the_perfect_film": {"cross-section_in_Mb_at_every_0.5_eV_from_528_eV": {"r²SCAN, whole hole": "0.00 0.00 0.00 0.01 0.03 0.06 0.13 0.26 0.41 0.59 0.75 0.86 0.85 0.69 0.54 0.51 0.56 0.60 0.67 0.73 0.72 0.66 0.62 0.61 0.64 0.73 0.79 0.74 0.60 0.50 0.45 0.45 0.44 0.38 0.34 0.31 0.27 0.26 0.26 0.27 0.28", "r²SCAN, half a hole": "0.00 0.00 0.01 0.03 0.05 0.09 0.17 0.27 0.37 0.50 0.71 0.92 0.92 0.73 0.58 0.57 0.62 0.68 0.76 0.78 0.75 0.72 0.72 0.73 0.79 0.89 0.96 0.94 0.80 0.66 0.59 0.58 0.54 0.49 0.44 0.37 0.33 0.32 0.32 0.31 0.32", "LAK, whole hole": "0.00 0.00 0.00 0.01 0.04 0.08 0.17 0.30 0.46 0.61 0.74 0.82 0.78 0.63 0.52 0.52 0.56 0.58 0.63 0.70 0.70 0.65 0.60 0.58 0.62 0.71 0.79 0.72 0.57 0.47 0.44 0.43 0.40 0.35 0.33 0.30 0.26 0.24 0.25 0.27 0.27"}, "peaks_in_eV_(and_Mb)": {"r²SCAN, whole hole": "533.7 (0.88), 537.6 (0.73), 541.0 (0.80)", "r²SCAN, half a hole": "533.7 (0.95), 537.3 (0.78), 541.1 (0.97)", "LAK, whole hole": "533.6 (0.82), 537.7 (0.71), 541.0 (0.79)"}, "edge_eV": {"r²SCAN, whole hole": 531.47, "r²SCAN, half a hole": 531.38, "LAK, whole hole": 531.32}, "mean_energy_eV": {"r²SCAN, whole hole": 538.62, "r²SCAN, half a hole": 538.92, "LAK, whole hole": 538.54}}, "absorption_with_the_defect": {"cross-section_in_Mb_at_every_0.5_eV_from_528_eV": {"r²SCAN, whole hole": "0.00 0.00 0.00 0.01 0.04 0.11 0.24 0.40 0.58 0.71 0.73 0.79 0.81 0.71 0.59 0.56 0.58 0.61 0.59 0.56 0.55 0.55 0.52 0.53 0.61 0.66 0.68 0.70 0.68 0.59 0.51 0.46 0.42 0.40 0.36 0.32 0.28 0.25 0.26 0.28 0.29", "r²SCAN, half a hole": "0.00 0.00 0.01 0.03 0.07 0.14 0.26 0.41 0.59 0.69 0.74 0.85 0.88 0.80 0.71 0.65 0.71 0.73 0.69 0.64 0.63 0.60 0.58 0.65 0.71 0.73 0.76 0.85 0.86 0.76 0.65 0.59 0.56 0.52 0.44 0.37 0.32 0.31 0.32 0.32 0.33", "LAK, whole hole": "0.00 0.00 0.00 0.02 0.06 0.14 0.29 0.46 0.64 0.71 0.71 0.75 0.73 0.63 0.56 0.56 0.57 0.59 0.57 0.55 0.54 0.54 0.51 0.52 0.60 0.64 0.65 0.66 0.64 0.57 0.50 0.44 0.41 0.38 0.34 0.30 0.26 0.25 0.26 0.28 0.29"}, "peaks_in_eV_(and_Mb)": {"r²SCAN, whole hole": "533.8 (0.82), 536.6 (0.61), 541.6 (0.70)", "r²SCAN, half a hole": "533.8 (0.88), 536.3 (0.74), 541.8 (0.88)", "LAK, whole hole": "533.6 (0.76), 536.5 (0.59), 541.5 (0.66)"}, "edge_eV": {"r²SCAN, whole hole": 531.05, "r²SCAN, half a hole": 530.97, "LAK, whole hole": 530.89}, "mean_energy_eV": {"r²SCAN, whole hole": 538.46, "r²SCAN, half a hole": 538.67, "LAK, whole hole": 538.37}}, "change_from_the_perfect_film_eV": {"edge": {"r²SCAN, whole hole": -0.43, "r²SCAN, half a hole": -0.41, "LAK, whole hole": -0.42}, "mean energy": {"r²SCAN, whole hole": -0.17, "r²SCAN, half a hole": -0.25, "LAK, whole hole": -0.17}}, "run_times": ["r²SCAN ground state, with core levels and field gradients, in VASP, 2 runs (167 to 168 atoms): 558 to 626 s each on 16 vCPUs (AMD EPYC).", "r²SCAN single point with a core hole, and its absorption at that density, in VASP, 2 runs (167 to 168 atoms): 1,903 to 2,240 s each on 16 vCPUs (AMD EPYC).", "r²SCAN single point with half a core hole, and its absorption at that density, in VASP, 2 runs (167 to 168 atoms): 1,617 to 2,124 s each on 16 vCPUs (AMD EPYC).", "LAK single point with a core hole, and its absorption at that density, in VASP, 2 runs (167 to 168 atoms): 1,819 to 2,045 s each on 16 vCPUs (AMD EPYC).", "LAK ground state, with core levels and field gradients, in VASP, 2 runs (167 to 168 atoms): 549 to 1,039 s each on 16 vCPUs (AMD EPYC, Intel Xeon)."]}